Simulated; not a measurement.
{"formula": "Ti2IrPdCu2Ga2", "space_group": "P-4m2", "property": "Mössbauer parameters", "of": {"nucleus": "193Ir"}, "method": {"name": "r²SCAN", "program": "dft", "known_error": "These runs use's own PAW data, which differ from the ground state's."}, "notes": ["Spin–orbit coupling is left out, which can move the gradients at and beside Ir. In our tests it moved some heavy elements' by next to nothing, and Bi's in Bi₂Se₃ by over half."], "values": {"sites": {"Ir": {"isomer_shift_mm_per_s": 1.07, "quadrupole_splitting_mm_per_s": 0.17, "Vzz_1e21_V_per_m2": 1.1, "asymmetry": 0, "Vzz_axis": "along c"}}}, "structure": {"cell": {"a": 4.279, "c": 6.144}, "sites": [["Ti", "2g", 0, 0.5, 0.2421], ["Ir", "1a", 0, 0, 0], ["Pd", "1c", 0.5, 0.5, 0.5], ["Cu", "1b", 0.5, 0.5, 0], ["Cu", "1d", 0, 0, 0.5], ["Ga", "2g", 0, 0.5, 0.7474]], "relaxed_in": "r²SCAN", "starting_structure": "a calculated one from the Open Quantum Materials Database"}, "ground_state": {"method": "r²SCAN", "program": "dft", "energy_above_hull_meV_per_atom": 68, "magnetic_order": "none"}, "notes_on_the_results": {"notes": ["The parameters are for atoms at rest. Velocities are for the γ ray of 73 keV. The splitting has the sign of eQVzz, for the ground level's tabulated quadrupole moment Q of +751 mb (Stone, IAEA, INDC(NDS)-0833, 2021).", "By Löwdin's projections in the DFT code, Ir's d orbitals hold 8.05 electrons, and dxy + dx²−y² − (dxz + dyz)/2 − dz² is −0.03, with z along the axis of Vzz. These counts move charge from anions to cations, so they compare only between sites with like neighbours, and to about 0.03 electron. A positive imbalance makes Vzz more positive, but uneven p orbitals, which aren't counted, often outweigh it.", "The isomer shift is against Ir metal, from the density at the nucleus by a straight line that is fitted to the measured shifts of 7 sites. So few sites make the known error itself unsure, and five of them are complex ions, which we calculated in salts of our own choice."]}, "run_times": {"this_property": ["r²SCAN single point with electric field gradients (8 atoms, 3,528 k-points): 2.1 min on 4 vCPUs (Intel Xeon).", "r²SCAN single point with electric field gradients on a coarser k-mesh as a check (8 atoms, 1,694 k-points): 89 s on 4 vCPUs (Intel Xeon).", "r²SCAN single point (8 atoms, 768 k-points): 42 s on 4 vCPUs (AMD EPYC).", "Together these used 17 vCPU-minutes."]}}